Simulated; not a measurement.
{"formula": "C12H9CdN3O4", "space_group": "P-1", "property": "band gap", "method": {"name": "HSE06, without phonons or spin–orbit coupling, but for the values that name the coupling", "program": "dft"}, "notes": ["Coordinates of k are in the reciprocal axes of the conventional cell."], "structure": {"cell": {"a": 7.527, "b": 8.634, "c": 8.75, "alpha": 83.94, "beta": 87.59, "gamma": 89.52}, "sites": [["Cd", "2i", 0.2378, 0.1236, 0.4294], ["C", "2i", 0.0076, 0.9966, 0.7522], ["C", "2i", 0.1198, 0.3825, 0.8351], ["C", "2i", 0.1302, 0.0902, 0.8436], ["C", "2i", 0.1615, 0.5047, 0.7245], ["C", "2i", 0.2248, 0.4318, 0.5962], ["C", "2i", 0.2748, 0.4935, 0.4387], ["C", "2i", 0.3002, 0.6514, 0.3941], ["C", "2i", 0.3031, 1.0037, 0.8785], ["C", "2i", 0.3371, 0.6991, 0.2397], ["C", "2i", 0.327, 0.4329, 0.1898], ["C", "2i", 0.3509, 0.5886, 0.1352], ["C", "2i", 0.4139, 0.956, 0.7412], ["O", "2i", 0.0231, 0.1411, 0.1954], ["O", "2i", 0.0593, 0.935, 0.3669], ["O", "2i", 0.3425, 0.939, 0.6171], ["O", "2i", 0.4242, 0.0704, 0.2331], ["N", "2i", 0.1588, 0.2486, 0.7731], ["N", "2i", 0.2238, 0.2771, 0.6291], ["N", "2i", 0.2889, 0.3868, 0.3372], ["H", "2i", 0.0652, 0.3783, 0.9515], ["H", "2i", 0.0617, 0.105, 0.954], ["H", "2i", 0.1419, 0.6276, 0.7338], ["H", "2i", 0.2899, 0.7352, 0.4779], ["H", "2i", 0.2677, 0.8953, 0.9493], ["H", "2i", 0.3531, 0.8222, 0.2031], ["H", "2i", 0.3356, 0.3407, 0.1146], ["H", "2i", 0.3836, 0.0696, 0.9495], ["H", "2i", 0.3773, 0.6212, 0.0134]], "relaxed_in": "r²SCAN+rVV10", "starting_structure": "a measured one from the Crystallography Open Database"}, "values": {"band_gap_eV": 4.23, "gap_type": "direct", "valence_top_at": "zone-boundary point k = (0.5, 0.5, 0)", "conduction_bottom_at": "zone-boundary point k = (0.5, 0.5, 0)", "least_direct_gap_eV": 4.23, "band_gap_with_spin_orbit_eV": 4.23}, "ground_state": {"method": "r²SCAN+rVV10", "program": "dft", "energy_above_hull_meV_per_atom": 202, "band_gap_eV": 3.4, "magnetic_order": "none"}, "notes_on_the_results": {"notes": ["Spin–orbit coupling doesn't change the gap in r²SCAN on this structure, and so is taken not to change HSE06's."], "on_the_method": {"known_error": "In our tests on crystals other than halides to which it gave 4 to 6 eV, HSE06 missed 14 measured band gaps by 0.4 eV on average, nearly always too narrow, and 28 edges of absorption by as much, either way."}}, "run_times": {"this_property": ["HSE06 single point with band energies (58 atoms, 12 k-points, bands at 7 k-points): 48 s on 16 vCPUs (AMD EPYC).", "r²SCAN single point, 2 runs (58 atoms): 10 s (16 k-points) and 27 s (80 k-points) on 16 vCPUs (AMD EPYC).", "r²SCAN single point with band energies, 2 runs (58 atoms, 16 k-points): 17 s (bands at 46 k-points) and 27 s (bands at 78 k-points) on 16 vCPUs (AMD EPYC).", "r²SCAN+SOC single point with band energies (58 atoms, 16 k-points, with a search for the band edges over many further k-points): 39 s on 16 vCPUs (AMD EPYC).", "Together these used 45 vCPU-minutes.", "Of these, the runs added for a study of the band edges with spin–orbit coupling (methods run: r²SCAN, r²SCAN+SOC) used 32 vCPU-minutes.", "A calculation may also rest on runs that weren't added for it."]}}